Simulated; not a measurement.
{"formula": "Ag3Au8In2", "space_group": "Cmmm", "property": "plasma frequency and Fermi velocity", "method": {"name": "r²SCAN", "program": "The DFT code and BoltzTraP2 26.3.1", "known_error": "In our tests on 28 metals, its plasma frequencies missed the measured ones by 13% in the median and were mostly too high, most of all in the magnets Fe and FeSn, at 1.7 and 2.6 times the measured."}, "notes": ["BoltzTraP2 interpolated the bands from 2397 irreducible k-points. The sums over the Fermi surface are at 300 K, without spin–orbit coupling. The plasma frequency is Drude's, unscreened. All electrons are taken to have one mean free path λ, which isn't calculated. Correlations that make electrons heavier are left out."], "values": {"plasma_frequency_eV": 6.18, "rms_fermi_velocity_1e5_m_per_s": 9.96, "resistivity_times_mean_free_path_1e-16_ohm_m2": 14.0, "lowest_plasma_frequency_eV": 5.9, "highest_plasma_frequency_eV": 6.41, "resistivity_times_mean_free_path_along_best_axis_1e-16_ohm_m2": 13.3, "resistivity_times_mean_free_path_along_worst_axis_1e-16_ohm_m2": 15.2}, "structure": {"cell": {"a": 7.825, "b": 16.966, "c": 3.926}, "sites": [["Ag", "2a", 0, 0, 0], ["Ag", "4h", 0.2795, 0, 0.5], ["Au", "4j", 0, 0.1251, 0.5], ["Au", "4j", 0, 0.3679, 0.5], ["Au", "8p", 0.2461, 0.3739, 0], ["In", "4i", 0, 0.2474, 0]], "relaxed_in": "r²SCAN", "starting_structure": "a calculated one from the Alexandria database"}, "ground_state": {"method": "r²SCAN", "program": "dft", "energy_above_hull_meV_per_atom": 52, "magnetic_order": "none"}, "notes_on_the_results": {"notes": ["The plasma frequency is 6.41 eV along b, 6.20 along c and 5.90 along a, with a root mean square of 6.18. On their own k-mesh, these sums have 0.29 states per eV and atom at the Fermi level.", "The resistivity times λ is 13.3 × 10⁻¹⁶ Ω m² along b, 13.8 along c and 15.2 along a, with a harmonic mean of 14.0."]}, "run_times": {"this_property": ["r²SCAN single point with band energies, 13 runs (13 atoms, 192 k-points): from 10 s (bands at 60 k-points) to 29 s (bands at 599 k-points) on 16 vCPUs, summing to 5.0 min.", "BoltzTraP2, band interpolation and Boltzmann transport, 5 runs (13 atoms, 6 bands): from 8 s (140 irreducible k-points) to 39 s (2,397 irreducible k-points) on 4 vCPUs (AMD EPYC), summing to 83 s.", "Together these used 86 vCPU-minutes."]}}